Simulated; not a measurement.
{"formula": "CuZnGe2O6", "space_group": "C2/c", "property": "a calculation that gave no result", "of": {"calculation": "magnetocrystalline anisotropy", "settings": {"functional": "r2SCAN", "self-consistent": false}}, "method": {"name": "magnetocrystalline anisotropy, for the crystal as relaxed in r²SCAN+U (U = 3 eV on Cu)", "program": "dft"}, "notes": ["The remaining notes are on the crystal's structure and ground state.", "In our tests on ten oxides and oxychlorides of divalent Cu, the gap in r²SCAN with a U missed measured ones by 0.4 eV on average, and was from 1.0 too narrow to 0.4 too wide.", "r²SCAN+U can choose the wrong magnetic order, or give one to a crystal that really has none."], "structure": {"cell": {"a": 9.838, "b": 9.288, "c": 5.144, "beta": 105.68}, "sites": [["Cu", "4e", 0, 0.0953, 0.25], ["Zn", "4e", 0, 0.7395, 0.25], ["Ge", "8f", 0.2009, 0.408, 0.2847], ["O", "8f", 0.1135, 0.0922, 0.6214], ["O", "8f", 0.1192, 0.2585, 0.1156], ["O", "8f", 0.1438, 0.4362, 0.5809]], "relaxed_in": "r²SCAN+U (U = 3 eV on Cu)", "starting_structure": "a calculated one from the Alexandria database"}, "ground_state": {"method": "r²SCAN+U", "program": "dft", "energy_above_hull_meV_per_atom": 47, "magnetic_order": "antiferromagnetic"}, "notes_on_the_results": {"notes": ["The anisotropy is not settled, since second variation couldn't be solved, and self-consistent runs alone aren't made for an order of so low a symmetry. The finest k-mesh has 45 points, with a smearing of 0.05 eV."]}, "run_times": {"this_calculation": ["r²SCAN single point with force-theorem magnetic anisotropy, stopped by an error (20 atoms, 45 k-points, spin-polarised): 67 s on 16 vCPUs (Intel Xeon).", "r²SCAN single point (20 atoms, 45 k-points, spin-polarised): 1.7 min on 4 vCPUs (Intel Xeon).", "pymatgen, Ewald sums of magnetic dipoles: 1 s on 4 vCPUs (Intel Xeon).", "Together these used 25 vCPU-minutes."]}}